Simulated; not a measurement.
{"material": "amorphous C₇₂Si₂₈ at 2.176 g/cm³", "family": "covalent amorphous films", "design": {"base": "C", "second": "Si", "second_percent": 28, "third": null, "third_percent": 0, "fourth": null, "fourth_percent": 0, "packing": 77}, "nominal_atomic_percent": {"C": 72.0, "Si": 28.0}, "method": "One cell of this glass, which learned potentials quenched from the melt and DFT then relaxed. One cell's values scatter about the glass's. Springs hindered gas molecules from forming while it was hot, and where there is Si they also hinder any O from bonding to C or H. The density is an input. So fast a quench leaves far more dangling bonds than a real film has, and the composition may really crystallise or unmix. VASP then calculated the cells in r²SCAN+rVV10 at one k-point, without spin. A cell counts as relaxed if no force is over 0.15 eV/Å. A learned potential proposes how the ions follow a strain or a field, and directions in which it slides are pinned. That can leave one cell's modulus a fifth too high. The moduli are Voigt's averages, an upper bound. Neighbours are counted within 0.4 Å of the sum of their covalent radii but not across four-membered rings, and their means are over the atoms other than hydrogen. The mean bond length averages each kind of bond's median, and leaves out bonds to hydrogen. The formation energy is from the elements' crystals and molecules, whose runs had their own cutoff and k-meshes, with no correction. The electrons' responses are plain r²SCAN's. The spectrum is of independent electrons on a finer mesh, with the empty bands raised by HSE06's shift. The index is at 633 nm, from ε∞ in a finite field, with that spectrum's dispersion. A defect's absorption can pull a cell's index below √ε∞.", "check_against_measurements": {"summary": "Against measurements on deposited films, at their measured densities, this method's mean error, and its root-mean-square error in a change, were: Young's modulus 15% high and 31% (9 cases, and 4 with no value); index 31% high and 76% (10 cases, and 7 with no value); dielectric constant κ 4% low and 23% (13 cases, and 1 with no value). Over amorphous materials of all sorts, they were 1% high and 2% for 50 bond lengths, and 1% high and 13% for 53 coordination numbers. The index did no better than predicting no change. No formation energy or thermal conductivity was compared.", "properties": {"Young's modulus": {"bar": "missed, with an error in a change of 31%, against a bar of 22% and 143% for predicting no change", "least_change_taken_as_resolved": "37%"}, "dielectric constant κ": {"bar": "missed, with an error in a change of 23%, against a bar of 15% and 40% for predicting no change", "least_change_taken_as_resolved": "27%"}, "mean bond length": {"bar": "missed, with an error in a change of 2.7% among films, against a bar of 2% and 22% for predicting no change", "least_change_taken_as_resolved": "4%"}, "mean coordination number": {"bar": "missed, with an error in a change of 13% (15% among films), against a bar of 10% and 69% for predicting no change", "least_change_taken_as_resolved": "17%"}}, "failed": {"refractive index": "an error in a change of 76%, against a bar of 3.5% and 18% for predicting no change"}}, "atoms_in_the_cell": {"C": 72, "Si": 28}, "density_g_per_cm3": 2.176, "youngs_modulus_gpa": 161.603, "mean_coordination": 3.3, "mean_bond_length_angstrom": 1.729, "formation_energy_ev_per_atom": 0.555, "pressure_gpa": -0.578, "bulk_modulus_gpa": 99.473, "shear_modulus_gpa": 65.733, "failures": [], "structure_from_the_learned_potential": {"cubic_cell_side_angstrom": 10.801, "positions_angstrom": {"C": [[10.269, 1.068, 4.377], [5.481, 2.153, 8.222], [6.239, 4.025, 6.279], [7.376, 4.292, 7.078], [7.874, 6.058, 9.556], [1.101, 10.256, 7.572], [1.746, 1.731, 9.641], [2.464, 0.819, 10.598], [6.269, 4.514, 4.978], [10.681, 2.372, 1.438], [9.302, 2.786, 1.701], [4.375, 6.68, 6.295], [6.522, 7.647, 3.344], [0.834, 7.375, 8.614], [4.888, 0.469, 4.36], [10.252, 8.054, 1.836], [6.919, 9.74, 4.53], [8.497, 3.465, 0.733], [7.876, 10.661, 5.202], [4.622, 2.83, 4.968], [9.086, 10.319, 5.766], [5.464, 1.668, 4.651], [7.124, 3.734, 0.995], [6.998, 5.605, 4.564], [2.341, 7.784, 8.471], [1.127, 5.714, 0.37], [6.285, 4.43, 10.791], [4.177, 3.672, 1.877], [9.304, 5.642, 9.2], [4.257, 8.308, 0.3], [5.583, 5.609, 2.512], [4.817, 3.47, 6.407], [3.411, 0.483, 4.027], [7.003, 5.275, 10.088], [6.638, 1.65, 8.562], [1.287, 6.874, 5.691], [5.291, 4.168, 2.756], [8.912, 8.926, 0.007], [3.273, 2.792, 2.327], [3.259, 0.16, 2.563], [7.282, 2.687, 3.127], [6.821, 1.917, 4.259], [7.877, 1.188, 4.674], [8.65, 2.384, 2.883], [8.086, 7.621, 5.319], [1.592, 5.938, 1.631], [2.014, 6.023, 2.792], [4.078, 10.076, 1.936], [2.958, 10.355, 10.35], [9.059, 1.582, 3.965], [3.777, 9.589, 0.56], [5.181, 9.526, 2.728], [7.225, 8.349, 4.385], [1.693, 4.547, 10.503], [5.013, 7.59, 1.306], [0.564, 0.908, 3.539], [0.862, 0.083, 6.219], [6.562, 3.456, 2.261], [8.201, 5.417, 6.711], [7.864, 6.213, 5.497], [0.669, 1.513, 2.221], [6.458, 6.261, 3.405], [10.699, 8.033, 2.982], [9.244, 6.0, 7.634], [5.669, 8.275, 2.385], [4.963, 6.2, 1.412], [9.872, 8.043, 0.49], [10.263, 0.522, 5.791], [4.439, 2.772, 7.707], [5.701, 10.179, 3.876], [2.989, 4.349, 10.042], [5.113, 4.07, 4.239]], "Si": [[0.56, 0.982, 8.459], [1.721, 10.587, 4.572], [4.985, 9.548, 7.959], [0.56, 3.014, 10.52], [3.985, 7.43, 9.435], [10.726, 6.733, 10.177], [2.825, 3.088, 8.669], [3.02, 2.363, 4.158], [8.609, 9.288, 9.005], [0.962, 3.778, 7.276], [9.534, 8.595, 5.941], [7.806, 10.254, 0.533], [4.424, 4.715, 0.343], [5.472, 7.33, 7.586], [4.017, 5.087, 5.509], [1.889, 5.562, 4.485], [8.014, 2.894, 8.171], [9.946, 2.059, 7.073], [1.212, 3.475, 5.023], [7.744, 7.254, 8.152], [2.719, 9.644, 8.537], [0.303, 6.142, 7.214], [6.719, 10.665, 9.129], [2.371, 1.365, 1.555], [0.623, 8.348, 4.596], [2.777, 7.263, 6.719], [10.64, 8.878, 7.951], [9.308, 3.803, 9.858]]}}, "structure_relaxed_by_dft": {"cubic_cell_side_angstrom": 10.801, "positions_angstrom": {"C": [[10.291, 1.135, 4.416], [5.407, 2.097, 8.279], [6.225, 3.977, 6.287], [7.346, 4.259, 7.095], [7.875, 6.102, 9.645], [1.1, 10.137, 7.623], [1.759, 1.7, 9.601], [2.441, 0.774, 10.58], [6.243, 4.496, 5.002], [10.704, 2.42, 1.461], [9.333, 2.871, 1.733], [4.264, 6.522, 6.338], [6.569, 7.619, 3.323], [0.8, 7.311, 8.617], [4.931, 0.432, 4.331], [10.181, 8.056, 1.835], [6.96, 9.716, 4.506], [8.515, 3.547, 0.768], [7.897, 10.656, 5.201], [4.649, 2.769, 4.955], [9.104, 10.343, 5.794], [5.5, 1.639, 4.604], [7.127, 3.805, 1.024], [6.981, 5.585, 4.586], [2.315, 7.714, 8.482], [1.089, 5.703, 0.4], [6.29, 4.371, 10.763], [4.187, 3.661, 1.866], [9.264, 5.626, 9.203], [4.281, 8.278, 0.27], [5.589, 5.591, 2.521], [4.819, 3.348, 6.408], [3.45, 0.437, 4.017], [6.984, 5.266, 10.063], [6.582, 1.608, 8.607], [1.208, 6.93, 5.656], [5.272, 4.156, 2.774], [8.845, 8.905, 0.012], [3.279, 2.769, 2.276], [3.259, 0.1, 2.563], [7.306, 2.737, 3.145], [6.844, 1.919, 4.242], [7.897, 1.182, 4.659], [8.678, 2.452, 2.908], [8.105, 7.601, 5.331], [1.635, 6.068, 1.582], [2.101, 6.268, 2.736], [4.091, 10.026, 1.927], [2.941, 10.307, 10.345], [9.073, 1.598, 3.967], [3.779, 9.548, 0.552], [5.217, 9.486, 2.696], [7.263, 8.319, 4.371], [1.689, 4.538, 10.538], [5.063, 7.556, 1.269], [0.607, 0.994, 3.594], [0.939, 0.262, 6.343], [6.555, 3.486, 2.282], [8.177, 5.379, 6.715], [7.859, 6.184, 5.52], [0.686, 1.557, 2.25], [6.477, 6.231, 3.408], [10.699, 8.113, 2.953], [9.169, 6.016, 7.648], [5.722, 8.246, 2.352], [5.006, 6.17, 1.389], [9.796, 8.014, 0.486], [10.242, 0.592, 5.83], [4.382, 2.724, 7.723], [5.747, 10.138, 3.849], [2.982, 4.335, 10.091], [5.072, 4.052, 4.257]], "Si": [[0.755, 1.024, 8.192], [1.736, 10.628, 4.665], [4.934, 9.513, 7.807], [0.551, 2.997, 10.495], [3.992, 7.394, 9.419], [10.667, 6.697, 10.173], [2.779, 3.094, 8.703], [3.09, 2.307, 4.098], [8.656, 9.341, 8.99], [0.861, 3.807, 7.291], [9.543, 8.602, 5.938], [8.069, 10.538, 0.286], [4.46, 4.693, 0.319], [5.433, 7.26, 7.563], [3.939, 4.916, 5.588], [1.632, 5.724, 4.319], [7.934, 2.88, 8.236], [9.858, 2.057, 7.146], [1.654, 3.692, 5.166], [7.72, 7.3, 8.219], [2.703, 9.584, 8.548], [0.211, 6.167, 7.195], [6.621, 10.595, 9.116], [2.379, 1.327, 1.54], [0.615, 8.471, 4.567], [2.71, 7.237, 6.71], [10.635, 8.83, 7.95], [9.264, 3.798, 9.869]]}}, "run_times": ["melt and quenches on learned NEPs in LAMMPS, and an anneal on PET-MAD-S 1.6, 6 runs (100 atoms): 2,600 to 5,351 s each on 4 vCPUs (AMD EPYC, Intel Xeon).", "r²SCAN+rVV10 relaxation in VASP, 4 runs (100 atoms): 391 to 720 s each on 16 vCPUs (AMD EPYC, Intel Xeon).", "r²SCAN response to a field in VASP (100 atoms): 3,438 s on 16 vCPUs (AMD EPYC).", "r²SCAN+rVV10 force constants in VASP (100 atoms): 704 s on 16 vCPUs (AMD EPYC).", "r²SCAN+rVV10 elastic constants in VASP, 4 runs (100 atoms): 487 to 1,328 s each on 16 vCPUs (AMD EPYC, Intel Xeon).", "HSE06 levels in VASP, 3 runs (100 atoms): 69 to 112 s each on 16 vCPUs (AMD EPYC, Intel Xeon).", "r²SCAN optical spectrum in VASP, 3 runs (100 atoms): 405 to 793 s each on 16 vCPUs (AMD EPYC).", "r²SCAN response to a field in VASP, with no result, 2 runs: 49 to 3,114 s each on 16 vCPUs (Intel Xeon)."]}